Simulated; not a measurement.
{"formula": "Mg2Ga9Al", "space_group": "P4/mmm", "property": "Bader charges", "method": {"name": "r²SCAN, with Bader's analysis of the density", "program": "our DFT code", "known_error": "In our tests on over 100 crystals, our DFT code's and VASP's mean charges of an element differed by 0.01 e in the median, and by about 0.3 e at most, in perchlorates, where our DFT code's match a calculation with all the electrons."}, "notes": ["Sites are numbered by element in the order of the structure's list, and are given only where an element's atoms differ by 0.05 e or more.", "A Bader charge is not an oxidation state: in a salt it's usually smaller, and in an alloy it also counts how the atoms share the space.", "Our own script averages the atoms' charges, and gives any maximum of the density on a bond between two like atoms of a non-metal or metalloid to those atoms.", "Electrons between the atoms, as in an electride, count as an atom's unless the density has a maximum there."], "values": {"mean_charges_e": {"Mg": 1.58, "Ga": -0.43, "Al": 0.68}, "charges_of_unlike_sites_e": {"Ga1": -0.2, "Ga2": -0.54, "Ga3": -0.52, "Ga4": -0.38}, "mean_basin_volumes_Å3": {"Mg": 6.3, "Ga": 20.5, "Al": 14.1}}, "structure": {"cell": {"a": 4.143, "c": 12.319}, "sites": [["Mg", "2g", 0, 0, 0.3323], ["Ga", "1c", 0.5, 0.5, 0], ["Ga", "2e", 0, 0.5, 0.5], ["Ga", "2h", 0.5, 0.5, 0.3332], ["Ga", "4i", 0, 0.5, 0.162], ["Al", "1a", 0, 0, 0]], "relaxed_in": "r²SCAN", "starting_structure": "a calculated one from the Alexandria database"}, "ground_state": {"method": "r²SCAN", "program": "our DFT code", "energy_above_hull_meV_per_atom": 95, "magnetic_order": "none"}, "run_times": {"this_property": ["Our DFT code, r²SCAN single point with Bader charges (12 atoms, 432 k-points): 23 s on 4 vCPUs (AMD EPYC)."]}}